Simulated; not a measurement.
{"formula": "Sr2FeNbO6", "space_group": "I4/m", "property": "relaxed structure and formation energy", "method": {"name": "r²SCAN+U (U = 2.5 eV on Fe)", "program": "dft", "known_error": "On oxides and halides with a U in our tests, it missed measured formation enthalpies by 0.03 eV per atom and volumes by 1% on average. Its competing phases and elements may have used any of our builds. Put on one zero, their energies agreed within 0.13 meV per atom in nine of ten, but about one magnetic run in fifty ended in another state."}, "notes": ["A learned potential took the relaxation's first steps, and DFT finished it. No distortion of lower symmetry was looked for, except any that an order of spins or orbitals brings, so the crystal may be unstable against one.", "The hull is built from a list of measured and predicted phases of these elements, in the same method. Most of those were relaxed by a learned potential and then loosely by DFT, which in a few left the potential's cell as it was.", "The energies of the metals with a U, and of O₂, F₂ and Cl₂, each have a shift that is fitted to measured formation enthalpies.", "A label such as O1 counts that element's sites, in the structure's order.", "The formation energy is relative to fcc Sr (ferromagnetic in r²SCAN, unlike the real metal; the moments lower that metal by about 8 meV per Sr atom), Fe's fitted energy, bcc Nb and O₂'s fitted energy.", "Its gap is called direct or indirect in the zone of the magnetic cell, which is twice as large as the crystal's primitive cell and folds its bands.", "In our tests on oxides, the gap in r²SCAN with a U missed measured ones by 0.5 eV on average, and was about as often too wide as too narrow.", "r²SCAN+U can choose the wrong magnetic order, or give one to a crystal that really has none."], "values": {"formation_energy_eV_per_atom": -2.947, "energy_above_hull_meV_per_atom": 0, "band_gap_eV": 2.62, "gap_is_direct": false, "least_direct_gap_eV": 2.65, "density_g_per_cm3": 5.57, "volume_Å3_per_atom": 12.53, "magnetic_order": "antiferromagnetic", "kind_of_order_is_decided_in_this_method": true, "net_moment_μB_per_formula_unit": 0.0, "dimensions_of_bonding": 3, "is_polar": false, "nearest_neighbours_Å": {"Nb–O": 1.98, "Fe–O": 2.02, "Sr–O": 2.62}, "neighbours": {"Sr": "12 O (4 at 2.62, 4 at 2.80 and 4 at 3.03 Å) [SrO₁₂ cuboctahedron]", "Fe": "6 O at 2.02 Å [FeO₆ octahedron]", "Nb": "6 O at 1.98 Å [NbO₆ octahedron]", "O1": "1 Nb at 1.98 Å, 1 Fe at 2.02 Å (Nb–O–Fe 180°) and 4 Sr at 2.80 Å", "O2": "1 Nb at 1.98 Å, 1 Fe at 2.02 Å (Nb–O–Fe 163°) and 4 Sr (2 at 2.62 and 2 at 3.03 Å)"}, "shortest_distances_of_other_pairs_Å": {"Sr–Fe": 3.44, "Sr–Nb": 3.44, "Sr–Sr": 3.95, "Fe–Nb": 3.95}, "lowest_mixture_of_other_formulas": [{"formula": "Sr5Nb4O15", "space_group": "P-3c1", "share_of_atoms": 0.6, "formation_energy_eV_per_atom": -3.308, "structure_is_from": "the Materials Project"}, {"formula": "Sr2Fe2O5", "space_group": "Ima2", "share_of_atoms": 0.338, "formation_energy_eV_per_atom": -2.415}, {"formula": "Fe2O3", "space_group": "R-3c", "share_of_atoms": 0.062, "formation_energy_eV_per_atom": -1.703, "structure_is_from": "the Materials Project"}], "energy_above_that_mixture_meV_per_atom": -41}, "measured": ["Measured on Sr2FeNbO6 (cubic double perovskite, Fm-3m): band gap 2.06 eV."], "structure": {"cell": {"a": 5.592, "c": 8.012}, "sites": [["Sr", "4d", 0, 0.5, 0.25], ["Fe", "2a", 0, 0, 0], ["Nb", "2b", 0, 0, 0.5], ["O", "4e", 0, 0, 0.2523], ["O", "8h", 0.2149, 0.2895, 0]], "relaxed_in": "r²SCAN+U (U = 2.5 eV on Fe)", "before_relaxation": {"source": "a calculated one from the Open Quantum Materials Database", "space_group": "I4/m", "cell": {"a": 5.594, "c": 8.025}, "sites": [["Sr", "4d", 0, 0.5, 0.25], ["Fe", "2a", 0, 0, 0], ["Nb", "2b", 0, 0, 0.5], ["O", "4e", 0, 0, 0.2502], ["O", "8h", 0.2088, 0.292, 0]]}}, "notes_on_the_results": {"notes": ["Through its 12 O, Sr shares faces with 6 Sr, 4 Fe and 4 Nb, and corners with 12 Sr. Through its 6 O, Fe shares faces with 8 Sr, and corners with 6 Nb. Through its 6 O, Nb shares faces with 8 Sr, and corners with 6 Fe.", "Another structure of this formula, one from the Materials Project in space group Fm-3m, lies 7 meV per atom above the crystal.", "The relaxed crystal is itself among the listed phases, one from OQMD.", "Occupations of the d shells' natural orbitals, out of 1 for each spin, with U = 2.5 eV on Fe: Fe, majority 1.00 × 3, 0.99 × 2 and minority 0.25 × 2, 0.10 × 3."]}, "run_times": {"relaxation_and_ground_state": ["The learned potential PET-OMat, first guess at the structure, which DFT may not use (10 atoms): 9 s on 4 vCPUs (AMD EPYC).", "r²SCAN+U single point, 5 runs (spin-polarised): from 12 s (10 atoms, 4×4×4 k-mesh, light settings) to 25 s (10 atoms, 300 k-points) on 4 vCPUs (Intel Xeon), summing to 97 s.", "r²SCAN+U single point, 2 runs (20 atoms, spin-polarised): 14 s (32 k-points, light settings) and 65 s (168 k-points) on 16 vCPUs (Intel Xeon).", "r²SCAN+U relaxation (10 atoms, 4×4×4 k-mesh, spin-polarised, 6 steps): 27 s on 4 vCPUs (Intel Xeon).", "r²SCAN+U single point, 2 runs (10 atoms, 4×4×4 k-mesh): 8 s (light settings) and 23 s (spin-polarised) on 4 vCPUs (Intel Xeon).", "r²SCAN+U single point with band energies, 3 runs (20 atoms, 168 k-points, spin-polarised): from 52 s (bands at 15 k-points) to 1.7 min (bands at 126 k-points) on 16 vCPUs (Intel Xeon), summing to 3.8 min.", "Together these used 92 vCPU-minutes."]}}